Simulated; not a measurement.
{"material": "amorphous Ta₂O₅ on InSb", "family": "amorphous insulators on silicon, germanium and other cubic channels", "design": {"channel": "InSb", "host": "Ta", "guest": null, "share": 0.1, "nitrogen": 0}, "what": "one periodic stack of amorphous Ta₂O₅ and InSb(001), with two interfaces", "formula": "In48Ta48O132Sb40", "method": "A stack is periodic, with two abrupt interfaces on InSb(001), and has no native oxide, interlayer, hydrogen or fixed charge. Both of the channel's faces end in In. The insulator has just enough extra anions to take the electrons of the faces' cut bonds. The insulator was melted and quenched between the faces by the learned potential PET-MAD, with every mass set to 25 u, under restraints that keep the channel whole, its back bonds free of anions, the anions apart and the film unpolarised. Then r²SCAN relaxed it for up to about eight steps at one k-point, with the channel's inner planes held, and lined up the two sides by the potentials at their atoms. The insulator's edges are medians over 6 cells of the glass alone, which PET-MAD quenched and r²SCAN relaxed. They are from PBE0 with 1/ε∞ of exact exchange, in one snapshot of PET-MAD's zero-point and 300 K vibrations. The channel's edges are HSE06's at r²SCAN's lattice, with the valence edge raised as spin–orbit coupling raises r²SCAN's. The code is our DFT code, but for the channel's lattice and spin–orbit shift and the glass's ε∞, which are VASP's.", "check_against_measurements": {"summary": "This method failed its check, against internal photoemission from one group on 12 channels and photoemission from seven groups on silicon. Between channels, a change in the insulator's conduction edge over the channel's valence edge was 0.68 eV off (root mean square), where 0.5 was allowed and predicting no change gives 0.70. A change of insulator was 0.69 eV off for electrons, against 0.64, and 0.87 for holes, against 0.92. Without silica, both were about twice as far off as predicting no change. Against internal photoemission, the conduction edges of insulators other than silica lay 0.5 eV too low on silicon, on average, and 0.5 eV too high on germanium. Barriers for holes were 0.7 eV too high on average, and Al₂O₃'s and HfO₂'s on silicon 0.9 to 2.3 eV too high. Nine of the alloy channels weren't compared, SiGe among them. The channel's gap, which the barrier for electrons subtracts, is unchecked, as are the density, the permittivity and the bonds.", "properties": {}}, "caveats": ["The potential feels no long-range field, and it sets where the ions near the interface end up, and so the interface's dipole. Melting eight pairs again in r²SCAN moved their mean barriers by up to 0.7 eV, and the standard errors leave that out.", "A stack has a gap if r²SCAN gives it over 0.3 eV at its one k-point. The others are averaged in, and the mean is unsound if they are the majority.", "By our own rule, a cell is partly crystallised if its cations' strongest Bragg peak is over half a perfect crystal's. Glassy ones have 0.15 to 0.4 of it, and some lie between.", "The hybrid's gaps of these glasses can miss those of real films by about 2 eV either way. Silica's is 9.9 eV against a measured 8.9 (Afanas'ev and Stesmans, 2000)."], "caution": "Some of these results are doubtful; see the notes after them.", "this_stack": {"electron_barrier_ev": 2.162, "hole_barrier_ev": 3.5, "r2scan_gap_at_one_k_point_ev": 1.122}, "mean_of_all_stacks": {"electron_barrier_ev": 2.352, "hole_barrier_ev": 3.311, "percent_with_a_gap": 100.0}, "partly_crystallised": false, "strongest_bragg_peak_of_the_cations": 0.23, "mean_atom_of_the_channel_faces": {"bonds_to_insulator_anions": 2.25, "bonds_to_insulator_cations": 0.188, "bonds_along_the_face": 0.125, "share_with_under_four_bonds": 0.0}, "largest_force_left_ev_angstrom": 0.203, "quench_ps": 13.8, "structure_from_learned_potential": {"lattice_angstrom": [[13.113, 0.0, 0.0], [0.0, 13.113, 0.0], [0.0, 0.0, 34.89]], "sites_fractional": [["In", 0.9559, 0.9737, 0.4694], ["In", 0.2629, 0.2695, 0.4596], ["In", 0.9532, 0.4615, 0.4664], ["In", 0.2703, 0.7712, 0.4683], ["In", 0.4664, 0.9838, 0.4766], ["In", 0.8335, 0.2455, 0.4832], ["In", 0.4848, 0.4851, 0.4667], ["In", 0.7645, 0.7662, 0.4636], ["Sb", 0.1145, 0.3794, 0.4188], ["Sb", 0.3794, 0.1221, 0.422], ["Sb", 0.1177, 0.8784, 0.4266], ["Sb", 0.3688, 0.6228, 0.4218], ["Sb", 0.6399, 0.3632, 0.4326], ["Sb", 0.8666, 0.1187, 0.4203], ["Sb", 0.6103, 0.8764, 0.4256], ["Sb", 0.8761, 0.6244, 0.4211], ["In", 0.9964, 0.244, 0.3748], ["In", 0.2451, 0.9995, 0.3773], ["In", 0.0033, 0.7518, 0.3764], ["In", 0.2479, 0.4999, 0.3743], ["In", 0.5099, 0.2594, 0.3788], ["In", 0.7361, 0.9912, 0.3759], ["In", 0.4987, 0.7465, 0.3765], ["In", 0.7394, 0.494, 0.3787], ["Sb", 0.125, 0.125, 0.3289], ["Sb", 0.375, 0.375, 0.3289], ["Sb", 0.125, 0.625, 0.3289], ["Sb", 0.375, 0.875, 0.3289], ["Sb", 0.625, 0.125, 0.3289], ["Sb", 0.875, 0.375, 0.3289], ["Sb", 0.625, 0.625, 0.3289], ["Sb", 0.875, 0.875, 0.3289], ["In", 0.0, 0.0, 0.2819], ["In", 0.25, 0.25, 0.2819], ["In", 0.0, 0.5, 0.2819], ["In", 0.25, 0.75, 0.2819], ["In", 0.5, 0.0, 0.2819], ["In", 0.75, 0.25, 0.2819], ["In", 0.5, 0.5, 0.2819], ["In", 0.75, 0.75, 0.2819], ["Sb", 0.125, 0.375, 0.2349], ["Sb", 0.375, 0.125, 0.2349], ["Sb", 0.125, 0.875, 0.2349], ["Sb", 0.375, 0.625, 0.2349], ["Sb", 0.625, 0.375, 0.2349], ["Sb", 0.875, 0.125, 0.2349], ["Sb", 0.625, 0.875, 0.2349], ["Sb", 0.875, 0.625, 0.2349], ["In", 0.0, 0.25, 0.1879], ["In", 0.25, 0.0, 0.1879], ["In", 0.0, 0.75, 0.1879], ["In", 0.25, 0.5, 0.1879], ["In", 0.5, 0.25, 0.1879], ["In", 0.75, 0.0, 0.1879], ["In", 0.5, 0.75, 0.1879], ["In", 0.75, 0.5, 0.1879], ["Sb", 0.125, 0.125, 0.1409], ["Sb", 0.375, 0.375, 0.1409], ["Sb", 0.125, 0.625, 0.1409], ["Sb", 0.375, 0.875, 0.1409], ["Sb", 0.625, 0.125, 0.1409], ["Sb", 0.875, 0.375, 0.1409], ["Sb", 0.625, 0.625, 0.1409], ["Sb", 0.875, 0.875, 0.1409], ["In", 0.9974, 0.0009, 0.0945], ["In", 0.242, 0.2577, 0.0929], ["In", 0.0058, 0.4944, 0.0935], ["In", 0.2558, 0.743, 0.0953], ["In", 0.5049, 0.9975, 0.093], ["In", 0.7494, 0.2507, 0.0934], ["In", 0.49, 0.5115, 0.0947], ["In", 0.744, 0.7535, 0.0936], ["Sb", 0.1256, 0.3806, 0.0411], ["Sb", 0.3945, 0.1527, 0.0529], ["Sb", 0.1319, 0.8769, 0.0507], ["Sb", 0.3635, 0.6207, 0.0441], ["Sb", 0.6254, 0.3903, 0.0517], ["Sb", 0.8843, 0.1333, 0.0458], ["Sb", 0.6394, 0.8867, 0.0453], ["Sb", 0.8826, 0.6299, 0.0509], ["In", 0.9856, 0.268, 0.9918], ["In", 0.2702, 0.0112, 0.0176], ["In", 0.0129, 0.7505, 0.005], ["In", 0.2658, 0.4772, 0.9864], ["In", 0.4945, 0.3039, 0.9971], ["In", 0.7493, 0.0582, 0.9917], ["In", 0.4815, 0.7778, 0.0094], ["In", 0.7607, 0.5034, 0.005], ["O", 0.7237, 0.4713, 0.9454], ["O", 0.5024, 0.5798, 0.5153], ["Ta", 0.374, 0.6782, 0.9164], ["O", 0.191, 0.417, 0.5651], ["O", 0.2525, 0.0386, 0.6991], ["O", 0.555, 0.442, 0.8331], ["Ta", 0.6231, 0.7263, 0.6295], ["O", 0.7272, 0.7851, 0.5976], ["Ta", 0.7464, 0.6029, 0.9234], ["Ta", 0.4352, 0.1253, 0.5706], ["O", 0.3625, 0.0751, 0.6134], ["O", 0.9377, 0.1894, 0.8611], ["O", 0.1436, 0.4106, 0.9509], ["O", 0.0397, 0.5888, 0.7734], ["O", 0.5954, 0.9854, 0.8524], ["O", 0.8742, 0.4535, 0.747], ["O", 0.7134, 0.7707, 0.68], ["O", 0.8007, 0.3419, 0.894], ["O", 0.9792, 0.3922, 0.5809], ["O", 0.6771, 0.8081, 0.8306], ["O", 0.2679, 0.8183, 0.713], ["O", 0.884, 0.167, 0.7642], ["O", 0.6777, 0.7537, 0.7505], ["O", 0.7456, 0.0916, 0.8107], ["Ta", 0.0039, 0.1026, 0.8967], ["O", 0.6646, 0.6094, 0.8115], ["Ta", 0.3461, 0.5349, 0.6614], ["O", 0.0803, 0.6888, 0.7165], ["O", 0.3377, 0.598, 0.6128], ["O", 0.882, 0.3483, 0.6603], ["O", 0.7902, 0.1625, 0.5331], ["Ta", 0.1504, 0.5686, 0.7348], ["O", 0.3916, 0.2624, 0.7918], ["O", 0.95, 0.8105, 0.9512], ["Ta", 0.6801, 0.0626, 0.5405], ["O", 0.2085, 0.3298, 0.8275], ["O", 0.764, 0.2954, 0.733], ["O", 0.2279, 0.6154, 0.6838], ["O", 0.9256, 0.8051, 0.5685], ["O", 0.8286, 0.6494, 0.7539], ["O", 0.4444, 0.034, 0.7534], ["O", 0.3035, 0.5899, 0.9468], ["O", 0.5796, 0.1161, 0.5762], ["O", 0.1512, 0.6281, 0.5811], ["O", 0.9393, 0.9046, 0.6442], ["O", 0.6084, 0.2783, 0.7936], ["O", 0.9407, 0.9941, 0.9227], ["Ta", 0.9649, 0.2951, 0.6191], ["O", 0.7827, 0.1702, 0.9492], ["O", 0.0437, 0.2132, 0.5716], ["Ta", 0.7146, 0.956, 0.8255], ["O", 0.4621, 0.7957, 0.8813], ["O", 0.1816, 0.4681, 0.7761], ["O", 0.4323, 0.828, 0.7499], ["Ta", 0.704, 0.8807, 0.7229], ["Ta", 0.9128, 0.547, 0.7855], ["O", 0.8914, 0.5653, 0.9173], ["O", 0.0054, 0.9872, 0.7575], ["O", 0.2782, 0.6297, 0.7553], ["O", 0.9294, 0.4503, 0.8264], ["O", 0.2298, 0.4665, 0.8785], ["Ta", 0.2815, 0.9741, 0.821], ["O", 0.2382, 0.2792, 0.7397], ["O", 0.4036, 0.0531, 0.5295], ["O", 0.6681, 0.4057, 0.6814], ["Ta", 0.2459, 0.7365, 0.5917], ["O", 0.5499, 0.6405, 0.5921], ["O", 0.2165, 0.0587, 0.9638], ["O", 0.468, 0.6572, 0.8071], ["O", 0.6596, 0.919, 0.5412], ["O", 0.9912, 0.9974, 0.8452], ["O", 0.8463, 0.8659, 0.8025], ["O", 0.0304, 0.3557, 0.8814], ["O", 0.067, 0.8026, 0.8107], ["Ta", 0.0235, 0.859, 0.5994], ["O", 0.6409, 0.5519, 0.7357], ["O", 0.8149, 0.55, 0.6862], ["Ta", 0.1686, 0.3231, 0.6925], ["O", 0.8138, 0.3977, 0.4768], ["O", 0.5008, 0.4048, 0.7395], ["O", 0.8477, 0.8801, 0.4964], ["O", 0.6235, 0.9703, 0.6944], ["O", 0.8433, 0.9061, 0.7189], ["O", 0.1075, 0.4558, 0.7067], ["Ta", 0.5363, 0.0733, 0.7166], ["Ta", 0.1747, 0.7557, 0.8489], ["O", 0.4313, 0.584, 0.7018], ["O", 0.0577, 0.48, 0.5148], ["O", 0.1438, 0.0825, 0.8908], ["O", 0.0124, 0.1934, 0.9379], ["O", 0.3558, 0.7211, 0.5577], ["O", 0.0216, 0.0014, 0.5877], ["O", 0.3802, 0.4637, 0.8086], ["Ta", 0.3411, 0.9367, 0.7258], ["Ta", 0.9286, 0.0913, 0.5635], ["O", 0.0851, 0.2959, 0.6468], ["O", 0.6401, 0.1391, 0.742], ["Ta", 0.4413, 0.5956, 0.5619], ["O", 0.2755, 0.7814, 0.6402], ["O", 0.2042, 0.2839, 0.5167], ["O", 0.6747, 0.9407, 0.77], ["O", 0.4033, 0.1357, 0.948], ["O", 0.1657, 0.6805, 0.5024], ["O", 0.6077, 0.0778, 0.4971], ["O", 0.9779, 0.0756, 0.5145], ["O", 0.3512, 0.0058, 0.8922], ["Ta", 0.2476, 0.4821, 0.8225], ["O", 0.055, 0.6467, 0.9614], ["O", 0.8041, 0.2957, 0.8156], ["O", 0.1908, 0.906, 0.8534], ["O", 0.4537, 0.7378, 0.9539], ["Ta", 0.7497, 0.3068, 0.9447], ["O", 0.6412, 0.6075, 0.8863], ["O", 0.9869, 0.2968, 0.5008], ["Ta", 0.1635, 0.5676, 0.5325], ["Ta", 0.3423, 0.1099, 0.6663], ["Ta", 0.5503, 0.4875, 0.695], ["O", 0.0482, 0.2632, 0.7192], ["O", 0.6135, 0.2973, 0.9561], ["Ta", 0.242, 0.2321, 0.7917], ["O", 0.2901, 0.7927, 0.81], ["O", 0.3809, 0.2539, 0.5636], ["O", 0.4397, 0.5874, 0.8817], ["O", 0.0788, 0.7602, 0.6355], ["O", 0.7418, 0.7246, 0.5212], ["O", 0.6187, 0.609, 0.6676], ["O", 0.8638, 0.648, 0.8237], ["Ta", 0.16, 0.3625, 0.9028], ["Ta", 0.3214, 0.3802, 0.5418], ["O", 0.8415, 0.3503, 0.9848], ["O", 0.2701, 0.4186, 0.6717], ["Ta", 0.9813, 0.914, 0.8042], ["O", 0.0562, 0.714, 0.8797], ["Ta", 0.2696, 0.1058, 0.9192], ["O", 0.2749, 0.1168, 0.8247], ["O", 0.721, 0.6581, 0.9697], ["O", 0.8191, 0.9939, 0.5654], ["Ta", 0.4871, 0.0338, 0.9671], ["Ta", 0.8392, 0.8885, 0.9201], ["O", 0.2601, 0.7471, 0.8934], ["Ta", 0.0091, 0.1456, 0.7448], ["Ta", 0.896, 0.3291, 0.855], ["Ta", 0.5482, 0.5781, 0.8446], ["O", 0.8835, 0.1805, 0.6072], ["O", 0.4632, 0.1728, 0.687], ["O", 0.3749, 0.3683, 0.4909], ["O", 0.7514, 0.9279, 0.957], ["O", 0.4675, 0.4493, 0.653], ["O", 0.3695, 0.3677, 0.9775], ["O", 0.2505, 0.9656, 0.7695], ["O", 0.5301, 0.8162, 0.6378], ["O", 0.4271, 0.9819, 0.6838], ["O", 0.1574, 0.8415, 0.5744], ["Ta", 0.0739, 0.3275, 0.5403], ["O", 0.2113, 0.6217, 0.8313], ["O", 0.4084, 0.9359, 0.9939], ["Ta", 0.7366, 0.2128, 0.7775], ["O", 0.5928, 0.091, 0.9939], ["O", 0.3005, 0.5317, 0.5245], ["O", 0.4237, 0.4492, 0.5702], ["O", 0.1117, 0.1644, 0.783], ["Ta", 0.3716, 0.721, 0.7761], ["O", 0.0906, 0.8823, 0.6965], ["Ta", 0.9729, 0.684, 0.9212], ["Ta", 0.493, 0.3614, 0.7899], ["Ta", 0.9673, 0.9456, 0.6937], ["O", 0.8244, 0.7423, 0.9063], ["Ta", 0.7511, 0.716, 0.8008], ["Ta", 0.7803, 0.8345, 0.5497], ["Ta", 0.476, 0.9302, 0.876], ["Ta", 0.1659, 0.7578, 0.6807], ["O", 0.4182, 0.9447, 0.8254], ["O", 0.9874, 0.0847, 0.6929], ["O", 0.791, 0.9402, 0.8735], ["O", 0.2476, 0.2467, 0.9092], ["O", 0.2593, 0.2219, 0.6656], ["O", 0.376, 0.8642, 0.4892], ["Ta", 0.7262, 0.6416, 0.7102], ["O", 0.5401, 0.9661, 0.9258], ["Ta", 0.8039, 0.4036, 0.7005]]}, "structure_after_r2scan": {"lattice_angstrom": [[13.113, 0.0, 0.0], [0.0, 13.113, 0.0], [0.0, 0.0, 34.89]], "sites_fractional": [["In", 0.9678, 0.968, 0.4692], ["In", 0.2701, 0.266, 0.458], ["In", 0.9667, 0.4626, 0.4665], ["In", 0.2683, 0.7631, 0.4666], ["In", 0.471, 0.9674, 0.474], ["In", 0.8464, 0.2452, 0.4837], ["In", 0.4919, 0.4845, 0.4649], ["In", 0.7751, 0.7645, 0.4647], ["Sb", 0.1207, 0.3769, 0.4185], ["Sb", 0.3871, 0.1176, 0.4223], ["Sb", 0.1222, 0.8741, 0.4249], ["Sb", 0.3729, 0.6201, 0.4211], ["Sb", 0.6428, 0.3584, 0.4323], ["Sb", 0.8745, 0.1149, 0.4216], ["Sb", 0.6192, 0.8716, 0.4264], ["Sb", 0.8803, 0.6212, 0.4217], ["In", 0.9974, 0.2437, 0.3748], ["In", 0.2479, 0.0015, 0.3771], ["In", 0.0022, 0.7502, 0.3758], ["In", 0.2493, 0.5007, 0.3737], ["In", 0.511, 0.2608, 0.3783], ["In", 0.7392, 0.9944, 0.3765], ["In", 0.5007, 0.7475, 0.3763], ["In", 0.7401, 0.4929, 0.3791], ["Sb", 0.125, 0.125, 0.3289], ["Sb", 0.375, 0.375, 0.3289], ["Sb", 0.125, 0.625, 0.3289], ["Sb", 0.375, 0.875, 0.3289], ["Sb", 0.625, 0.125, 0.3289], ["Sb", 0.875, 0.375, 0.3289], ["Sb", 0.625, 0.625, 0.3289], ["Sb", 0.875, 0.875, 0.3289], ["In", 0.0, 0.0, 0.2819], ["In", 0.25, 0.25, 0.2819], ["In", 0.0, 0.5, 0.2819], ["In", 0.25, 0.75, 0.2819], ["In", 0.5, 0.0, 0.2819], ["In", 0.75, 0.25, 0.2819], ["In", 0.5, 0.5, 0.2819], ["In", 0.75, 0.75, 0.2819], ["Sb", 0.125, 0.375, 0.2349], ["Sb", 0.375, 0.125, 0.2349], ["Sb", 0.125, 0.875, 0.2349], ["Sb", 0.375, 0.625, 0.2349], ["Sb", 0.625, 0.375, 0.2349], ["Sb", 0.875, 0.125, 0.2349], ["Sb", 0.625, 0.875, 0.2349], ["Sb", 0.875, 0.625, 0.2349], ["In", 0.0, 0.25, 0.1879], ["In", 0.25, 0.0, 0.1879], ["In", 0.0, 0.75, 0.1879], ["In", 0.25, 0.5, 0.1879], ["In", 0.5, 0.25, 0.1879], ["In", 0.75, 0.0, 0.1879], ["In", 0.5, 0.75, 0.1879], ["In", 0.75, 0.5, 0.1879], ["Sb", 0.125, 0.125, 0.1409], ["Sb", 0.375, 0.375, 0.1409], ["Sb", 0.125, 0.625, 0.1409], ["Sb", 0.375, 0.875, 0.1409], ["Sb", 0.625, 0.125, 0.1409], ["Sb", 0.875, 0.375, 0.1409], ["Sb", 0.625, 0.625, 0.1409], ["Sb", 0.875, 0.875, 0.1409], ["In", 0.9997, 0.9992, 0.0947], ["In", 0.2439, 0.2562, 0.0922], ["In", 0.0074, 0.4932, 0.0931], ["In", 0.2575, 0.7411, 0.095], ["In", 0.5049, 0.9975, 0.0923], ["In", 0.7502, 0.2505, 0.0937], ["In", 0.4922, 0.5094, 0.0942], ["In", 0.7446, 0.7529, 0.0939], ["Sb", 0.1268, 0.3781, 0.039], ["Sb", 0.3933, 0.1502, 0.0486], ["Sb", 0.1334, 0.8755, 0.0494], ["Sb", 0.3625, 0.6155, 0.0427], ["Sb", 0.6235, 0.384, 0.05], ["Sb", 0.8839, 0.1297, 0.0462], ["Sb", 0.6393, 0.8838, 0.0439], ["Sb", 0.8797, 0.626, 0.0499], ["In", 0.9873, 0.2591, 0.9921], ["In", 0.2719, 0.0042, 0.0135], ["In", 0.0135, 0.7448, 0.0062], ["In", 0.2696, 0.4684, 0.9841], ["In", 0.497, 0.2955, 0.9936], ["In", 0.75, 0.0519, 0.9923], ["In", 0.483, 0.7698, 0.008], ["In", 0.7621, 0.4953, 0.0043], ["O", 0.7285, 0.4655, 0.9445], ["O", 0.5124, 0.5762, 0.5146], ["Ta", 0.3762, 0.668, 0.9147], ["O", 0.2058, 0.4088, 0.5643], ["O", 0.2722, 0.9871, 0.6892], ["O", 0.5559, 0.442, 0.8313], ["Ta", 0.6334, 0.7166, 0.6291], ["O", 0.7384, 0.7767, 0.5981], ["Ta", 0.7492, 0.5984, 0.923], ["Ta", 0.4574, 0.1189, 0.5676], ["O", 0.3867, 0.0626, 0.6102], ["O", 0.9376, 0.1756, 0.8623], ["O", 0.1593, 0.3958, 0.9453], ["O", 0.0427, 0.5827, 0.7738], ["O", 0.5972, 0.9833, 0.8503], ["O", 0.8812, 0.445, 0.7499], ["O", 0.7207, 0.7631, 0.68], ["O", 0.8126, 0.3339, 0.894], ["O", 0.9956, 0.3809, 0.5816], ["O", 0.6757, 0.8077, 0.8286], ["O", 0.2856, 0.7788, 0.7222], ["O", 0.8993, 0.1531, 0.7657], ["O", 0.69, 0.7508, 0.7501], ["O", 0.753, 0.087, 0.8103], ["Ta", 0.0082, 0.0939, 0.8977], ["O", 0.6639, 0.6105, 0.8107], ["Ta", 0.3555, 0.5169, 0.6623], ["O", 0.0825, 0.659, 0.7126], ["O", 0.3474, 0.5819, 0.6145], ["O", 0.9008, 0.3465, 0.6607], ["O", 0.8212, 0.16, 0.5354], ["Ta", 0.1506, 0.5435, 0.7358], ["O", 0.4148, 0.243, 0.7911], ["O", 0.9516, 0.8036, 0.952], ["Ta", 0.7059, 0.0609, 0.5404], ["O", 0.23, 0.312, 0.8272], ["O", 0.7866, 0.2801, 0.731], ["O", 0.2393, 0.5916, 0.6869], ["O", 0.9404, 0.8001, 0.5712], ["O", 0.8319, 0.6396, 0.7561], ["O", 0.4596, 0.0134, 0.7522], ["O", 0.2982, 0.5859, 0.9442], ["O", 0.601, 0.1207, 0.5729], ["O", 0.1621, 0.6204, 0.5824], ["O", 0.9666, 0.8919, 0.6485], ["O", 0.6297, 0.2809, 0.7935], ["O", 0.9434, 0.9874, 0.9244], ["Ta", 0.9812, 0.2853, 0.6204], ["O", 0.7882, 0.1643, 0.9497], ["O", 0.0606, 0.203, 0.5711], ["Ta", 0.72, 0.9517, 0.8259], ["O", 0.485, 0.7694, 0.8767], ["O", 0.1614, 0.4414, 0.7794], ["O", 0.4547, 0.805, 0.747], ["Ta", 0.72, 0.8761, 0.7222], ["Ta", 0.9179, 0.5402, 0.7883], ["O", 0.8953, 0.5603, 0.918], ["O", 0.0192, 0.9724, 0.7607], ["O", 0.2783, 0.5885, 0.7602], ["O", 0.9366, 0.4475, 0.83], ["O", 0.245, 0.4536, 0.8737], ["Ta", 0.2974, 0.9553, 0.8179], ["O", 0.2572, 0.2649, 0.7404], ["O", 0.4357, 0.0426, 0.5267], ["O", 0.6833, 0.3985, 0.6838], ["Ta", 0.2582, 0.7252, 0.5965], ["O", 0.5618, 0.6302, 0.5918], ["O", 0.2269, 0.0367, 0.957], ["O", 0.4623, 0.6409, 0.8038], ["O", 0.6762, 0.9176, 0.5427], ["O", 0.9929, 0.9811, 0.8484], ["O", 0.8508, 0.8582, 0.8035], ["O", 0.05, 0.3337, 0.8766], ["O", 0.0633, 0.7812, 0.8109], ["Ta", 0.0409, 0.8516, 0.6016], ["O", 0.6428, 0.5509, 0.7365], ["O", 0.8255, 0.544, 0.6889], ["Ta", 0.1869, 0.2989, 0.6925], ["O", 0.8299, 0.397, 0.4776], ["O", 0.5142, 0.3909, 0.738], ["O", 0.8604, 0.8753, 0.497], ["O", 0.6496, 0.9712, 0.692], ["O", 0.8609, 0.891, 0.7197], ["O", 0.1205, 0.4312, 0.7061], ["Ta", 0.5532, 0.0618, 0.7165], ["Ta", 0.1774, 0.7417, 0.8469], ["O", 0.4392, 0.5704, 0.7032], ["O", 0.0699, 0.4721, 0.5156], ["O", 0.1465, 0.0713, 0.8871], ["O", 0.0198, 0.1845, 0.9385], ["O", 0.3655, 0.7118, 0.5613], ["O", 0.0381, 0.9915, 0.5895], ["O", 0.382, 0.4421, 0.8015], ["Ta", 0.3661, 0.9111, 0.725], ["Ta", 0.9503, 0.086, 0.5632], ["O", 0.1035, 0.2753, 0.6468], ["O", 0.6477, 0.1378, 0.7428], ["Ta", 0.4523, 0.5862, 0.5614], ["O", 0.2938, 0.7634, 0.6461], ["O", 0.217, 0.2766, 0.5155], ["O", 0.6866, 0.9394, 0.768], ["O", 0.4112, 0.1147, 0.9399], ["O", 0.1726, 0.67, 0.5025], ["O", 0.6528, 0.0787, 0.4944], ["O", 0.0025, 0.0625, 0.5153], ["O", 0.3564, 0.9787, 0.8843], ["Ta", 0.2525, 0.4715, 0.818], ["O", 0.0577, 0.6407, 0.963], ["O", 0.8229, 0.2894, 0.8142], ["O", 0.191, 0.895, 0.8448], ["O", 0.4534, 0.7315, 0.9517], ["Ta", 0.7552, 0.3006, 0.9443], ["O", 0.6446, 0.6007, 0.8854], ["O", 0.002, 0.2867, 0.5005], ["Ta", 0.1751, 0.5601, 0.534], ["Ta", 0.36, 0.0791, 0.6635], ["Ta", 0.5623, 0.4782, 0.6955], ["O", 0.066, 0.2452, 0.7202], ["O", 0.6188, 0.2919, 0.954], ["Ta", 0.2647, 0.2152, 0.7922], ["O", 0.2909, 0.7727, 0.8038], ["O", 0.3977, 0.2445, 0.5587], ["O", 0.4386, 0.5715, 0.8811], ["O", 0.1021, 0.7493, 0.6375], ["O", 0.7548, 0.7225, 0.522], ["O", 0.6299, 0.5989, 0.6674], ["O", 0.8657, 0.6424, 0.8255], ["Ta", 0.1798, 0.3457, 0.898], ["Ta", 0.3352, 0.3728, 0.5403], ["O", 0.8456, 0.3452, 0.9844], ["O", 0.2846, 0.3945, 0.6702], ["Ta", 0.9877, 0.9001, 0.8071], ["O", 0.0663, 0.7079, 0.8818], ["Ta", 0.2777, 0.0842, 0.9122], ["O", 0.2977, 0.0982, 0.8241], ["O", 0.7193, 0.6536, 0.9685], ["O", 0.8394, 0.9874, 0.5648], ["Ta", 0.4919, 0.0183, 0.9637], ["Ta", 0.8422, 0.8827, 0.921], ["O", 0.2729, 0.7457, 0.8887], ["Ta", 0.0259, 0.1308, 0.7476], ["Ta", 0.9084, 0.3199, 0.8556], ["Ta", 0.5472, 0.5772, 0.8443], ["O", 0.9032, 0.1698, 0.6095], ["O", 0.4764, 0.152, 0.685], ["O", 0.3815, 0.3689, 0.4885], ["O", 0.7527, 0.9216, 0.957], ["O", 0.4809, 0.4386, 0.6534], ["O", 0.3833, 0.3725, 0.9704], ["O", 0.2729, 0.9561, 0.7652], ["O", 0.5392, 0.8056, 0.6362], ["O", 0.4536, 0.9612, 0.684], ["O", 0.1765, 0.8343, 0.5779], ["Ta", 0.0873, 0.3193, 0.5398], ["O", 0.2075, 0.6086, 0.831], ["O", 0.4111, 0.927, 0.9928], ["Ta", 0.7509, 0.2072, 0.7774], ["O", 0.5941, 0.086, 0.9886], ["O", 0.3139, 0.5277, 0.526], ["O", 0.4396, 0.4398, 0.5688], ["O", 0.1322, 0.1484, 0.784], ["Ta", 0.3707, 0.7017, 0.7695], ["O", 0.1102, 0.8568, 0.7039], ["Ta", 0.9777, 0.6776, 0.9221], ["Ta", 0.505, 0.3525, 0.7889], ["Ta", 0.991, 0.928, 0.699], ["O", 0.8289, 0.7369, 0.9057], ["Ta", 0.7556, 0.7122, 0.8016], ["Ta", 0.7944, 0.8309, 0.5513], ["Ta", 0.4872, 0.9059, 0.8724], ["Ta", 0.1805, 0.7361, 0.6844], ["O", 0.4301, 0.9093, 0.8212], ["O", 0.0148, 0.066, 0.6961], ["O", 0.7918, 0.9352, 0.8739], ["O", 0.2634, 0.2274, 0.9049], ["O", 0.271, 0.1865, 0.6693], ["O", 0.375, 0.8542, 0.4878], ["Ta", 0.7333, 0.6355, 0.7112], ["O", 0.541, 0.9416, 0.9236], ["Ta", 0.8202, 0.396, 0.7015]]}, "definitions": "The barrier for holes is the channel's valence edge less the insulator's, and that for electrons is the insulator's conduction edge less the channel's. By our own rule, the glass's valence edge passes over one filled level for every 20 anions, which in oxides usually puts it 0.2 to 0.7 eV under the highest, and with nitrogen can put it further. Its conduction edge passes over up to as many empty levels that are spread over fewer than ten atoms.", "notes_on_the_results": {"caveats": ["The channel has next to no gap in this calculation, and any that the real one has would lower the barrier for electrons."]}, "run_times": ["r²SCAN and HSE06 on the channel's crystal in our DFT code (8 atoms): 59 s on 16 vCPUs (AMD EPYC).", "melt, quench and vibrations of the glass with PET-MAD, 6 runs (98 atoms): 900 to 1,981 s each on 4 vCPUs (AMD EPYC, Intel Xeon).", "r²SCAN relaxation of the glass in our DFT code, 6 runs (98 atoms): 135 to 507 s each on 16 vCPUs (AMD EPYC, Intel Xeon).", "levels of the glass in our DFT code, once with HSE06 and twice with dielectric-dependent PBE0, 6 runs (98 atoms): 205 to 414 s each on 16 vCPUs (AMD EPYC).", "melt and quench of the insulator on the channel with PET-MAD, 10 runs (268 atoms): 643 to 1,866 s each on 16 vCPUs (AMD EPYC, Intel Xeon).", "r²SCAN relaxation of the stack in our DFT code, 10 runs (268 atoms): 347 to 1,043 s each on 16 vCPUs (AMD EPYC, Intel Xeon)."]}